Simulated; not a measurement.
{"formula": "La2MnRh3As4", "space_group": "P-4m2", "property": "magnetic ground state among collinear orders", "method": {"name": "r²SCAN", "program": "dft", "known_error": "On metals of V to Ni other than oxides and halides in our tests, it told rightly whether a magnet has a net moment or is an antiferromagnet in 82 of 96, made strong magnets' net moments 14% too large on average, and gave moments to 13 of 22 that have no magnetic order. Its competing phases and elements may have used any of our builds. Put on one zero, their energies agreed within 0.13 meV per atom in nine of ten, but about one magnetic run in fifty ended in another state."}, "notes": ["The moments are spins alone, and a site's is that within a sphere whose radius is about 0.4 of its atom's shortest bond.", "A label such as Rh2 counts that element's sites, in the structure's order.", "Plain r²SCAN's moments in the antiferromagnetic metals that we tested were about right where the measured ones are large, but 1 to 2 μB too high where those are about 2 μB or less. Plain r²SCAN also gives moments, small or large, to many metals that have no magnetic order."], "caution": "Some of these results are doubtful; see the notes after them.", "structure": {"cell": {"a": 4.331, "c": 10.12}, "sites": [["La", "2g", 0, 0.5, 0.2603], ["Mn", "1a", 0, 0, 0], ["Rh", "1b", 0.5, 0.5, 0], ["Rh", "2g", 0, 0.5, 0.6136], ["As", "1c", 0.5, 0.5, 0.5], ["As", "1d", 0, 0, 0.5], ["As", "2g", 0, 0.5, 0.8608]], "relaxed_in": "r²SCAN", "starting_structure": "a calculated one from the Alexandria database"}, "values": {"magnetic_order": "antiferromagnetic", "kind_of_order_is_decided_in_this_method": true, "net_moment_μB_per_formula_unit": 0.0, "site_moments_μB": {"Mn": [3.85, -3.85], "Rh2": [0.03, -0.03, 0.0], "As3": [0.04, -0.04, 0.0]}, "list_of_orders": [{"order": "spins opposed in 3/4 of the Mn–Mn pairs at 4.35 Å and none at 10.06 Å", "energy_meV_per_magnetic_atom": -31}, {"order": "the ground state's order (spins opposed in half of the Mn–Mn pairs at 4.35 Å and half at 10.06 Å)", "energy_meV_per_magnetic_atom": -30}, {"order": "spins opposed in half of the Mn–Mn pairs at 4.35 Å and none at 10.06 Å", "energy_meV_per_magnetic_atom": -21}, {"order": "spins opposed in half of the Mn–Mn pairs at 4.35 Å and all at 10.06 Å", "energy_meV_per_magnetic_atom": -19.4}, {"order": "spins opposed in all of the Mn–Mn pairs at 4.35 Å and none at 10.06 Å", "energy_meV_per_magnetic_atom": -14.6}, {"order": "parallel spins", "energy_meV_per_magnetic_atom": 0}]}, "ground_state": {"method": "r²SCAN", "program": "dft", "energy_above_hull_meV_per_atom": 22}, "notes_on_the_results": {"notes": ["By their coarse meshes of k-points, the list's energies can be several meV off.", "Spins are opposed in half of the Mn–Mn pairs at 4.33 Å and in all at 6.12 Å.", "This is the lowest state found from eight collinear starts. The list's distances and energies, per Mn, are from rougher runs with fewer k-points, on the structure relaxed from parallel spins. With the two compared states relaxed and with the full k-points, this state lies 26 meV per Mn below parallel spins. The order that is lowest in the list has no final run to set against this one, so the pattern of the opposed spins is in doubt. The list leaves out further states, from −13.6 up.", "By our own fit to the orders' energies, the couplings compete. So a non-collinear order, which this search leaves out, is likely to be lower."]}}